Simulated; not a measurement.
{"formula": "In3AsS3", "space_group": "Cm", "property": "Pockels effect", "method": {"name": "r²SCAN perturbation theory for χ⁽²⁾, the Raman tensors and the Born charges, and r²SCAN+rVV10 finite displacements for the vibrations at Γ, in a clamped cell at 0 K and at low optical frequency", "program": "The DFT code, with our own scripts for combining those by Veithen, Gonze and Ghosez's formula", "known_error": "In our tests on three crystals whose gaps in r²SCAN are under 1.5 eV, CdSe's r was 0.9 times the measured one, GaAs's 1.4 times, and CuCl's had the wrong sign."}, "notes": ["r is in Voigt's notation, with x along a, y along b and z normal to both. Symmetry gives the entries that aren't listed, and all change sign in the inverted crystal.", "Each largest value is over all polarisations of the light and directions of the field. The field's sense, which isn't given, is the one that makes r positive, and its parts' signs follow that.", "A field E changes the refractive index n by −n³rE/2.", "The electrons' and the ions' parts are given for the six largest entries only."], "caution": "The crystal's structure or ground state is in some doubt; see the notes after the results.", "structure": {"cell": {"a": 13.635, "b": 4.058, "c": 7.06, "beta": 101.59}, "sites": [["In", "2a", 0, 0, 0], ["In", "2a", 0.2192, 0, 0.7627], ["In", "2a", 0.4801, 0, 0.4857], ["As", "2a", 0.4142, 0, 0.8036], ["S", "2a", 0.1797, 0, 0.0798], ["S", "2a", 0.6669, 0, 0.5459], ["S", "2a", 0.917, 0, 0.2902]], "relaxed_in": "r²SCAN+rVV10", "starting_structure": "a calculated one, made by putting other elements into a structure from the Materials Project or the Crystallography Open Database and relaxing it with the learned potential PET-OMat"}, "values": {"largest_r_pm_per_V": 7.06, "largest_n3r_pm_per_V": 123, "largest_n3r_over_the_permittivity_along_the_field_pm_per_V": 7.0, "of_the_largest_r": {"light_polarised": "at θ = 47° from z and φ = 106° from x", "field": "at θ = 89° from z and φ = 83° from x", "electrons_part_pm_per_V": 2.56, "ions_part_pm_per_V": 4.5, "clamped_permittivity_along_the_field": 20.0, "vibrations_that_give_most": [{"frequency_cm-1": 30, "part_pm_per_V": 3.52, "kinetic_energy": "44% on In, 43% on S and 13% on As"}, {"frequency_cm-1": 56, "part_pm_per_V": 1.75, "kinetic_energy": "58% on S and 38% on In"}]}, "of_the_largest_n3r_over_the_permittivity": {"light_polarised": "at θ = 77° from z and φ = 0° from x", "field": "at θ = 84° from z and φ = 0° from x", "refractive_index": 2.55, "r_pm_per_V": 4.16, "electrons_part_pm_per_V": 4.03, "ions_part_pm_per_V": 0.14, "clamped_permittivity_along_the_field": 9.86, "vibrations_that_give_most": [{"frequency_cm-1": 104, "part_pm_per_V": 1.73, "kinetic_energy": "66% on In and 25% on S"}, {"frequency_cm-1": 147, "part_pm_per_V": -0.72, "kinetic_energy": "85% on In and 14% on S"}]}, "r_pm_per_V": {"r42": 6.71, "r11": -3.69, "r23": 2.67, "r62": -2.0, "r53": 1.89, "r51": -1.73, "r31": 1.65, "r33": -1.28, "r13": -0.91, "r21": -0.46}, "electrons_parts_pm_per_V": {"r42": 2.37, "r11": -3.59, "r23": 2.15, "r62": -0.73, "r53": 1.68, "r51": -1.51}, "ions_parts_pm_per_V": {"r42": 4.34, "r11": -0.09, "r23": 0.52, "r62": -1.26, "r53": 0.21, "r51": -0.22}, "refractive_indices_for_light_polarised": {"at θ = 23° from z and φ = 0° from x": 2.503, "at θ = 67° from z and φ = 180° from x": 2.576, "along b": 2.65}}, "ground_state": {"method": "r²SCAN+rVV10", "program": "dft", "energy_above_hull_meV_per_atom": 73, "magnetic_order": "none"}, "notes_on_the_results": {"notes": ["The electrons' response keeps r²SCAN's own gap, which is about 0.8 eV on its k-mesh, though a mesh can miss the band edges. The cell is clamped, as above its acoustic resonances, so the part that a piezoelectric strain adds is left out.", "An assumed error of 0.06 eV/Å² in the force constants could change the largest r by about 1.40 pm/V.", "The product n³r is largest for about the same light and field as r.", "The remaining notes are on the crystal's structure and ground state.", "At its size, the gap in r²SCAN+rVV10 is typically 20 to 40% too narrow, by our tests, and can be under half the real one."]}, "run_times": {"this_property": ["r²SCAN DFPT Raman tensors and χ⁽²⁾ with their ground state (7 atoms, 144 k-points, 1,008-point k-mesh for the density and further k-points of its own for the field's response): 10 min on 16 vCPUs (AMD EPYC).", "r²SCAN+rVV10 finite-difference Γ-point phonons with their ground state, 2 runs (7 atoms): 93 s (128 k-points) and 3.3 min (432 k-points) on 16 vCPUs (AMD EPYC).", "r²SCAN DFPT permittivity and Born charges with their ground state (7 atoms, 128 k-points, further k-points of its own for the field's response): 1.7 min on 16 vCPUs (AMD EPYC).", "Together these used 4.5 vCPU-hours."]}}